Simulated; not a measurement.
{"formula": "GaN", "space_group": "P6_3mc", "property": "the electronic and static permittivities, Born charges and optical vibrations at Γ", "method": {"name": "the dielectric response, starting from the crystal as relaxed in B3LYP", "program": "our DFT code", "run_in": "B3LYP", "by_quantity": ["birefringence: B3LYP, of the electrons alone, at long wavelengths; in size", "refractive index: B3LYP, of the electrons alone, at long wavelengths"], "in_general": "Perturbation theory gives the electronic permittivity and, except in most magnets, the Born charges. Where it can't take the ground state's functional, another stands in. Harmonic vibrations give the ions' part. Against measurements, r²SCAN's electronic permittivity was typically 5% off (HSE06's 2%), at worst 31% high or 66% low, and the top frequency 3%. Across 120 crystals, r²SCAN's static permittivity was typically 4% off below 20, and 21% above. Our DFT code gives the electrons' response and force constants. A repeat uses VASP. Our own scripts take slopes where runs give only forces or Berry phases, impose symmetry and sum rules, find the modes, and apply Gonze and Lee's formulas."}, "caution": "Some of these results are doubtful; see the notes after them.", "values": {"electronic_permittivity": 5.19, "static_permittivity": 9.9, "refractive_index": 2.278, "birefringence": 0.029, "lowest_optical_vibration_at_Γ_in_cm⁻¹": 147, "highest_vibration_at_Γ_without_the_longitudinal_shift_in_cm⁻¹": 688, "highest_vibration_at_Γ_with_the_longitudinal_shift_in_cm⁻¹": 734}, "structure": {"cell": {"a": 3.211, "c": 5.23}, "sites": [["Ga", "2b", "1/3", "2/3", 0], ["N", "2b", "1/3", "2/3", 0.377]], "relaxed_in": "B3LYP", "starting_structure": "a calculated one from the Materials Project"}, "notes_on_the_results": {"notes": ["Our DFT code calculated the response to a field and the vibrations at Γ by perturbation theory in B3LYP, for the relaxed crystal. The field's k-mesh was a little too coarse. So the response is corrected by two thirds of the change that r²SCAN shows from that mesh to a converged one, since HSE06's electronic permittivity changed by about that share in our tests. Uncorrected, its mean is 5.18.", "Electronic permittivity ε∞, with the ions held: 5.15 in the plane of a and b and 5.28 along c, with a mean of 5.19. Well below the gap and above the vibrations, the mean gives a refractive index of 2.278, and the birefringence is 0.029, with the higher index for a field along c.", "Born charges in e, as means over directions: Ga +2.70, N −2.70. For a shift and a field along c they are +2.78 and −2.78.", "Static permittivity, with the ions free and the cell held: 9.53 in the plane of a and b and 10.6 along c, with a mean of 9.88. Of the 4.69 that the ions add to the mean, 2.92 comes from the vibration at 539 cm⁻¹ (kinetic energy 83% N and 17% Ga) and 1.77 from that at 514 cm⁻¹ (83% N and 17% Ga). The polar vibrations' mean frequency, weighted by what each adds and taken over inverse squares, is 529 cm⁻¹.", "Optical vibrations at Γ, without the longitudinal shift, in cm⁻¹: 147 (×2), 332, 514*, 539* (×2), 548 (×2), 688. Those marked * are infrared-active. The lowest one's kinetic energy is 89% Ga and 11% N, and the highest one's 100% N. With the field that a long polar wave brings, the highest frequency in any direction is 734 cm⁻¹, and that vibration's kinetic energy is 83% N and 17% Ga."], "on_the_method": {"caveats": ["Our DFT code calculated the response to a field and the vibrations at Γ by perturbation theory in B3LYP, for the relaxed crystal. The field's k-mesh was a little too coarse. So the response is corrected by two thirds of the change that r²SCAN shows from that mesh to a converged one, since HSE06's electronic permittivity changed by about that share in our tests."]}}, "run_times": {"this_calculation": ["Our DFT code, B3LYP DFPT Γ-point phonons with their ground state (4 atoms, 405 k-points): 3.4 min on 16 vCPUs (Intel Xeon).", "Our DFT code, B3LYP single point (4 atoms, 144 k-points): 21 s on 16 vCPUs (Intel Xeon).", "Our DFT code, B3LYP DFPT permittivity and Born charges with their ground state, 2 runs (4 atoms): 26 s (144 k-points) and 2.1 min (486 k-points) on 16 vCPUs (Intel Xeon).", "Our DFT code, r²SCAN DFPT permittivity and Born charges with their ground state, 2 runs (4 atoms): 29 s (486 k-points) and 56 s (405 k-points, 600-point k-mesh for the field's response in a reduced basis) on 4 vCPUs (Intel Xeon).", "Together these used 1.8 vCPU-hours."]}}